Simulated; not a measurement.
{"formula": "TlSn2(PO4)3", "space_group": "R-3c", "property": "phonon spectrum", "method": {"name": "harmonic phonons by finite displacements in r²SCAN", "program": "Our DFT code for the forces and phonopy 4.13 for the interpolation, with our own scripts for the force constants and sums", "known_error": "In our tests of r²SCAN, 11 of 136 crystals with a measured structure had an imaginary mode, and in 7 crystals whose lowest mode was at 20i to 73i cm⁻¹, VASP's lay within 9 cm⁻¹ of it."}, "notes": ["The force constants are from frozen waves at 4 distinct wavevectors, on a superlattice that is at least 16 Å across.", "The LO–TO splitting is from Born charges and ε∞ found by perturbation theory in our DFT code with r²SCAN.", "The optical frequencies at Γ are without the shift of the longitudinal modes.", "The zone's boundary is listed only where a wave doubles the cell.", "The dispersion's lines are in the reciprocal axes of the conventional cell, and run from Γ up to the wave that doubles the primitive cell. A point with * is interpolated, which is least sure for the lowest branches, and can make a real mode imaginary. At ζ = 0 the longitudinal modes have their shift for that direction. Only the lowest and the highest modes are listed, and … stands for the rest.", "A negative frequency is an imaginary one.", "Wavevectors q are in the reciprocal axes of the conventional cell.", "The vibrations are calculated without spin–orbit coupling, which can shift them with such heavy atoms.", "The remaining notes are on the crystal's structure and ground state.", "The gap in r²SCAN is typically 20 to 30% too narrow, by our tests."], "caution": "Some of these results are doubtful; see the notes after them.", "structure": {"cell": {"a": 8.493, "c": 24.133}, "sites": [["Tl", "6b", 0, 0, 0], ["Sn", "12c", 0, 0, 0.1532], ["P", "18e", 0.2863, 0, 0.25], ["O", "36f", 0.0257, 0.1972, 0.8999], ["O", "36f", 0.0664, 0.2215, 0.2005]], "relaxed_in": "r²SCAN", "starting_structure": "a calculated one from the Materials Cloud three-dimensional crystals database, as copied in the data set Massive Atomic Diversity"}, "values": {"has_imaginary_modes": true, "most_imaginary_frequency_cm-1": -74, "most_imaginary_at": "Γ", "highest_frequency_cm-1": 1218, "optical_frequencies_at_gamma_cm-1": [-74, 34, 34, 42, 42, 64, 68, 68, 76, 85, 110, 110, 116, 116, 122, 129, 129, 157, 164, 164, 165, 165, 165, 171, 171, 172, 179, 186, 186, 188, 188, 192, 214, 224, 224, 230, 240, 242, 242, 275, 292, 292, 293, 295, 295, 335, 335, 362, 362, 362, 366, 378, 378, 391, 391, 403, 421, 432, 432, 444, 444, 450, 451, 526, 526, 529, 529, 538, 538, 545, 548, 553, 560, 560, 562, 609, 629, 629, 635, 635, 653, 1009, 1009, 1013, 1013, 1046, 1047, 1047, 1054, 1054, 1067, 1068, 1068, 1068, 1068, 1068, 1073, 1073, 1083, 1083, 1097, 1101, 1194, 1204, 1215], "highest_longitudinal_frequency_at_gamma_cm-1": 1218, "frequencies_at_zone_boundary_cm-1": {"q = (0, 0, 3/2)": [-51, -51, 28, 28, 28, 28, 68, 68, 90, 90, 90, 90, 104, 104, 104, 104, 123, 123, 123, 123, 141, 141, 158, 158, 171, 171, 171, 171, 177, 177, 192, 192, 201, 201, 201, 201, 216, 216, 216, 216, 234, 234, 287, 287, 306, 306, 306, 306, 344, 344, 344, 344, 385, 385, 385, 385, 391, 391, 419, 419, 439, 439, 439, 439, 452, 452, 531, 531, 531, 531, 544, 544, 544, 544, 550, 550, 555, 555, 633, 633, 633, 633, 637, 637, 1025, 1025, 1025, 1025, 1033, 1033, 1033, 1033, 1053, 1053, 1066, 1066, 1066, 1066, 1084, 1084, 1084, 1084, 1098, 1098, 1189, 1189, 1212, 1212], "q = (1/2, 0, 1/2)": [-33, -33, 33, 33, 35, 35, 60, 60, 78, 78, 82, 82, 100, 100, 114, 114, 119, 119, 132, 132, 141, 141, 160, 160, 163, 163, 171, 171, 175, 175, 192, 192, 193, 193, 203, 203, 210, 210, 222, 222, 235, 235, 297, 297, 302, 302, 317, 317, 345, 345, 354, 354, 360, 360, 387, 387, 395, 395, 403, 403, 439, 439, 443, 443, 451, 451, 532, 532, 533, 533, 537, 537, 545, 545, 552, 552, 559, 559, 621, 621, 632, 632, 649, 649, 1018, 1018, 1025, 1025, 1034, 1034, 1046, 1046, 1057, 1057, 1067, 1067, 1075, 1075, 1080, 1080, 1084, 1084, 1087, 1087, 1192, 1192, 1209, 1209], "q = (0, 1/2, 1)": [14, 21, 30, 32, 38, 50, 60, 63, 64, 69, 75, 78, 85, 94, 94, 114, 117, 119, 119, 124, 134, 135, 141, 154, 156, 158, 166, 167, 180, 191, 194, 198, 204, 211, 214, 215, 218, 224, 232, 236, 237, 247, 286, 292, 296, 297, 312, 318, 323, 349, 349, 363, 364, 366, 386, 387, 389, 390, 403, 404, 440, 442, 444, 444, 449, 452, 522, 531, 534, 535, 539, 544, 545, 547, 554, 554, 557, 559, 620, 622, 628, 634, 647, 648, 1009, 1016, 1028, 1037, 1039, 1044, 1045, 1050, 1057, 1058, 1065, 1068, 1070, 1072, 1074, 1076, 1081, 1083, 1083, 1094, 1183, 1194, 1209, 1215]}, "dispersion_cm-1": {"(ζ, 0, 0)": {"ζ = 0": [-74, 0, 0, 0, 34, 34, 42, 45, 64, 68, 68, 76, 85, 110, 110, 116, 117, 122, 129, 129, "…", 1101, 1190, 1194, 1204, 1216], "ζ = 3/4*": [-47, 21, 29, 30, 32, 36, 60, 64, 70, 79, 84, 88, 92, 98, 104, "…", 1094, 1180, 1197, 1208, 1214], "ζ = 3/2": [14, 21, 30, 32, 38, 50, 60, 63, 64, 69, 75, 78, 85, 94, 95, "…", 1094, 1183, 1194, 1209, 1215]}, "(ζ, ζ, 0)": {"ζ = 0": [-74, 0, 0, 0, 34, 34, 42, 45, 64, 68, 68, 76, 85, 110, 110, 116, 117, 122, 129, 129, "…", 1101, 1190, 1194, 1204, 1216], "ζ = 1/3*": [-34, -24, 28, 30, 32, 41, 56, 60, 62, 66, 77, 85, 92, 106, 107, "…", 1089, 1187, 1198, 1203, 1212], "ζ = 1/2": [14, 21, 30, 32, 38, 50, 60, 63, 64, 69, 75, 78, 85, 94, 95, "…", 1094, 1183, 1194, 1209, 1215]}, "(0, 0, ζ)": {"ζ = 0": [-74, 0, 0, 0, 34, 34, 42, 42, 64, 68, 68, 85, 85, 110, 110, 116, 116, 122, 129, 129, 164, 164, 165, 165, 165, "…", 1101, 1161, 1194, 1216, 1218], "ζ = 3/4*": [-70, 26, 26, 33, 33, 49, 56, 56, 61, 65, 81, 81, 93, 104, 104, 109, 109, 136, 136, 141, 144, 144, 161, "…", 1100, 1170, 1196, 1212, 1216], "ζ = 3/2": [-51, -51, 28, 28, 28, 28, 68, 68, 90, 90, 90, 90, 104, 104, 104, 104, 123, 123, 123, 123, 141, 141, 158, 158, 171, 171, 171, 171, 177, 177, 192, 192, 201, 201, 201, 201, 216, 216, 216, 216, 234, 234, 287, 287, "…", 1066, 1066, 1066, 1066, 1084, 1084, 1084, 1084, 1098, 1098, 1189, 1189, 1212, 1212]}}, "density_of_states": {"bin_width_cm-1": 100, "percent_of_modes": [11, 18, 11, 12, 7, 11, 6, 0, 0, 0, 19, 2, 2], "percent_imaginary": 1.3}, "mean_frequency_cm-1": null, "zero_point_energy_meV_per_atom": null, "vibrational_entropy_J_per_K_mol_atoms": null, "isochoric_heat_capacity_J_per_K_mol_atoms": null}, "ground_state": {"method": "r²SCAN", "program": "our DFT code", "energy_above_hull_meV_per_atom": 6, "magnetic_order": "none"}, "notes_on_the_results": {"notes": ["There are imaginary modes at 3 of the 4 wavevectors that were calculated. The lowest calculated mode is 74i cm⁻¹ at Γ. It has 95% of its kinetic energy on O, and moves the atoms mostly perpendicular to c. O moves furthest. So the crystal would distort at 0 K, unless zero-point motion prevents it. Heat can make such a structure stable, which harmonic phonons can't show.", "The sums over the modes don't count as values, since they need every mode to be real. With every imaginary mode, which is 1.3% of all, taken as a real one of the same size, the sums over the zone give a mean frequency of 471 cm⁻¹, a zero-point energy of 87.7 meV per atom, and at 298 K an entropy of 20.1 and a heat capacity of 16.7 J/(K·mol of atoms). The lowest gap in the spectrum runs from 247 to 275 cm⁻¹.", "The remaining notes are on the crystal's structure and ground state.", "The crystal lies 6 meV per atom above another structure of this formula, one built by analogy with a form of RbSn₂P₃O₁₂, in space group R-3."]}, "run_times": {"this_property": ["Our DFT code, r²SCAN single point (36 atoms, 32 k-points): 23 s on 4 vCPUs (AMD EPYC).", "Our DFT code, r²SCAN single point, 85 runs: from 14 s (36 atoms, 32 k-points) to 48 s (72 atoms, 16 k-points) on 16 vCPUs (AMD EPYC), summing to 37 min.", "Our DFT code, r²SCAN DFPT permittivity and Born charges with their ground state (36 atoms, 25 k-points, further k-points of its own for the field's response): 23 s on 16 vCPUs (AMD EPYC).", "phonopy, phonon spectrum and thermal properties from given force constants (36 atoms): 12 s on 4 vCPUs (AMD EPYC).", "phonopy, phonon density of states from given force constants (36 atoms): 6 s on 4 vCPUs (AMD EPYC).", "phonopy, phonon dispersion from given force constants (36 atoms): 3 s on 4 vCPUs (AMD EPYC).", "Together these used 10 vCPU-hours."]}}